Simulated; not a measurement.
{"material": "Ca₀.₅Pb₀.₅Sn₀.₇₅Ti₀.₂₅O₃/KTa₀.₂₅Sb₀.₇₅O₃ on Ca₀.₅Pb₀.₅Sn₀.₇₅Ti₀.₂₅O₃(001)", "family": "junctions of perovskite oxides", "design": {"substrate": "Ca0.5Pb0.5Sn0.75Ti0.25O3", "face": "001", "first": "Ca0.5Pb0.5Sn0.75Ti0.25O3", "second": "KTa0.25Sb0.75O3"}, "junction": "Ca₀.₅Pb₀.₅Sn₀.₇₅Ti₀.₂₅O₃/KTa₀.₂₅Sb₀.₇₅O₃ on Ca₀.₅Pb₀.₅Sn₀.₇₅Ti₀.₂₅O₃(001)", "structure": "perovskite", "substrate": "Ca₀.₅Pb₀.₅Sn₀.₇₅Ti₀.₂₅O₃", "face": "(001)", "method": {"program": "dft", "version": "0.2.0 for most permittivities and relaxations of superlattices", "settings": "PAW at 520 eV. Each layer is relaxed in r²SCAN as a strained bulk crystal. Its band edges are those of a dielectric-dependent hybrid, which is PBE0 with its share of exact exchange set once to the inverse of the layer's electronic permittivity in r²SCAN. r²SCAN adds the shifts from a finer k-mesh and from spin–orbit coupling. The potentials at the atoms of an r²SCAN superlattice line up the two layers, whose middles are held while the interfaces relax, and the barriers are the mean of its two interfaces'."}, "check_against_measurements": {"summary": "The barrier for holes was compared with five measured junctions (Schafranek et al., 2011; Treske et al., 2015; Baniecki et al., 2017; Kim et al., 2019; Hoffmann et al., 2026), which are too few for a verdict. Two of the five are photoemission values that their authors think 0.3 and 0.4 eV too small, and two more junctions were left out since laboratories disagree. Its mean error was 0.58 eV in a value, more than the measured values' mean size of 0.34 eV, and 0.43 eV in a change between two junctions, which beats predicting no change (0.73 eV) only through one of the five. Two barriers calculated as 1.1 eV were measured as 0.16 and 0.30 eV, and one calculated as −0.54 eV as 0.15 eV. HSE06, which hadn't been chosen beforehand, did better on the same five, with 0.37 eV in a value and 0.16 eV in a change. The barrier for electrons did worse than predicting no change, with a mean error of 1.2 eV on six junctions, whose values were derived from valence offsets and gaps, or from tunnelling fits that their authors call underestimates (Kim et al., 2017 and 2019; Cho et al., 2021). Alloys and the gaps are unchecked.", "properties": {"barrier for holes": {"bar": "missed, with too few cases, an error in a change of 0.43 eV, against a bar of 0.35 and 0.73 for predicting no change, and an error in a value of 0.58 eV, against a bar of 0.17", "least_change_taken_as_resolved": "0.75 eV"}}, "failed": {"barrier for electrons": "an error in a change of 0.83 eV, against a bar of 0.13 and 0.27 for predicting no change"}}, "warnings": "An alloy is one small ordered cell, the interfaces are undoped, and the atoms don't vibrate. Whether a layer could be grown, or would relax its strain, separate or take another structure, is untested. Each bulk layer keeps a centre of inversion, so a ferroelectric is calculated unpolarised. The superlattice's free planes can polarise. In five junctions with a titanate, barring their moves in the plane changed the r²SCAN line-up by up to 0.05 eV. Relaxed in the DFT code's r²SCAN, eleven alloys' lattice constants lay from 0.1% below to 0.8% above the interpolated ones, so an alloy's strains can be out by that much. Two B cations in equal amounts are in rock-salt order, whose gap may be far from a random alloy's. The layers share an AO plane at one interface and a BO₂ plane at the other, and the barriers are the mean of the two. Those planes leave no charge even where the cations' valences differ, so any electron gas is left out.", "definitions": "The barrier for electrons is the second layer's conduction edge less the first's, and that for holes is the first's valence edge less the second's. Of the four methods, the last is the result, and the only one that the check against measurements speaks of. The substrate only sets the lattice in the plane. Strain is positive under tension, against a lattice that in an alloy is interpolated linearly between calculated ones.", "barriers_from_the_first_layer_into_the_second_eV": {"r²SCAN": {"electrons": -1.914, "holes": 0.733}, "HSE06": {"electrons": -2.192, "holes": 1.109}, "dielectric-dependent hybrid": {"electrons": -2.064, "holes": 1.3}, "that hybrid with spin–orbit coupling": {"electrons": -1.991, "holes": 1.311}}, "calculated_alignment": "staggered (type II)", "layers": [{"material": "Ca₀.₅Pb₀.₅Sn₀.₇₅Ti₀.₂₅O₃", "is_an_ordered_model_of_an_alloy": true, "strains_along_the_cell_vectors_in_the_plane_percent": [0.0, 0.0], "principal_strains_in_the_plane_percent": [0.0, 0.0], "strain_along_the_growth_percent": -0.01, "mean_bonds_A": {"Sn–O": 2.061, "Ti–O": 1.978}, "mean_B_O_B_angles_degrees": {"in the plane": 155.1, "across the plane": 154.0}, "electronic_permittivity_r2scan": 5.05, "share_of_exact_exchange": 0.198, "orbitals_of_the_edges_r2scan": {"valence": {"O 2p": 0.694, "Sn 5p": 0.006, "Pb 6s": 0.29}, "conduction": {"O 2s": 0.046, "O 2p": 0.07, "Sn 5s": 0.01, "Sn 5p": 0.049, "Ti 3d": 0.72, "Ca 4s": 0.013, "Pb 6p": 0.09}}, "gap_eV": {"r²SCAN": 2.637, "HSE06": 3.528, "dielectric-dependent hybrid": 3.828, "that hybrid with spin–orbit coupling": 3.753}, "structure_before_relaxing_A": {"symbols": ["O", "O", "O", "O", "O", "O", "O", "O", "O", "O", "O", "O", "Sn", "Sn", "Sn", "Ti", "Ca", "Pb", "Ca", "Pb"], "cell": [[5.627, 0.0, 0.0], [0.0, 5.627, 0.0], [0.0, 0.0, 7.958]], "positions": [[1.266075, 1.547425, -0.198944], [4.079575, 1.266075, 0.198944], [1.547425, 4.360925, -0.198944], [4.360925, 4.079575, 0.198944], [0.281358, 0.0, 1.9895], [2.532142, 2.8135, 1.9895], [1.266075, 1.547425, 4.177944], [4.079575, 1.266075, 3.780056], [1.547425, 4.360925, 4.177944], [4.360925, 4.079575, 3.780056], [-0.281358, 0.0, 5.9685], [3.094858, 2.8135, 5.9685], [0.0, 0.0, 0.0], [2.8135, 2.8135, 0.0], [0.0, 0.0, 3.979], [2.8135, 2.8135, 3.979], [2.8135, 0.0, 1.9895], [0.0, 2.8135, 1.9895], [2.8135, 0.0, 5.9685], [0.0, 2.8135, 5.9685]]}, "structure_after_relaxing_A": {"symbols": ["O", "O", "O", "O", "O", "O", "O", "O", "O", "O", "O", "O", "Sn", "Sn", "Sn", "Ti", "Ca", "Pb", "Ca", "Pb"], "cell": [[5.627, 0.0, 0.0], [0.0, 5.627, 0.0], [0.052488, 0.017867, 7.957234]], "positions": [[1.265532, 1.614237, 7.605653], [3.96101, 1.153481, 0.397869], [1.718479, 4.491386, 7.559364], [4.413956, 4.03063, 0.35158], [0.536703, -0.01775, 1.99211], [2.470629, 2.985164, 2.049521], [1.341607, 1.572673, 4.266529], [4.013323, 1.24839, 3.642733], [1.666165, 4.396477, 4.314501], [4.337881, 4.072194, 3.690705], [5.142785, 0.035617, 5.965124], [3.20886, 2.659703, 5.907713], [-0.0, -0.0, -0.0], [2.8135, 2.8135, 0.0], [0.026244, 0.008934, 3.978617], [2.839744, 2.822434, 3.978617], [2.878955, -0.213275, 2.05512], [-0.049441, 2.71488, 2.035288], [2.800533, 0.231142, 5.902114], [0.10193, 2.929987, 5.921946]]}}, {"material": "KTa₀.₂₅Sb₀.₇₅O₃", "is_an_ordered_model_of_an_alloy": true, "strains_along_the_cell_vectors_in_the_plane_percent": [0.2, 0.2], "principal_strains_in_the_plane_percent": [0.2, 0.2], "strain_along_the_growth_percent": -0.21, "mean_bonds_A": {"Ta–O": 1.988, "Sb–O": 1.986}, "mean_B_O_B_angles_degrees": {"in the plane": 180.0, "across the plane": 180.0}, "electronic_permittivity_r2scan": 4.2, "share_of_exact_exchange": 0.238, "orbitals_of_the_edges_r2scan": {"valence": {"O 2p": 1.0}, "conduction": {"O 2s": 0.201, "O 2p": 0.23, "Ta 6s": 0.034, "Ta 5d": 0.005, "Sb 5s": 0.512, "K 4s": 0.013}}, "gap_eV": {"r²SCAN": 1.457, "HSE06": 2.445, "dielectric-dependent hybrid": 3.063, "that hybrid with spin–orbit coupling": 3.073}, "structure_before_relaxing_A": {"symbols": ["O", "O", "O", "O", "O", "O", "O", "O", "O", "O", "O", "O", "Ta", "Sb", "Sb", "Sb", "K", "K", "K", "K"], "cell": [[5.627, 0.0, 0.0], [0.0, 5.627, 0.0], [0.0, 0.0, 7.932681]], "positions": [[1.266075, 1.547425, -0.198323], [4.079575, 1.266075, 0.198323], [1.547425, 4.360925, -0.198323], [4.360925, 4.079575, 0.198323], [0.281342, 0.0, 1.98317], [2.532158, 2.8135, 1.98317], [1.266075, 1.547425, 4.164663], [4.079575, 1.266075, 3.768018], [1.547425, 4.360925, 4.164663], [4.360925, 4.079575, 3.768018], [-0.281342, 0.0, 5.949511], [3.094842, 2.8135, 5.949511], [0.0, 0.0, 0.0], [2.8135, 2.8135, 0.0], [0.0, 0.0, 3.966341], [2.8135, 2.8135, 3.966341], [2.8135, 0.0, 1.98317], [0.0, 2.8135, 1.98317], [2.8135, 0.0, 5.949511], [0.0, 2.8135, 5.949511]]}, "structure_after_relaxing_A": {"symbols": ["O", "O", "O", "O", "O", "O", "O", "O", "O", "O", "O", "O", "Ta", "Sb", "Sb", "Sb", "K", "K", "K", "K"], "cell": [[5.627, 0.0, 0.0], [0.0, 5.627, 0.0], [-2.7e-05, -1.6e-05, 7.925163]], "positions": [[1.407015, 1.406975, 7.925119], [4.220008, 1.407043, 7.2e-05], [1.406964, 4.219941, 7.925091], [4.219958, 4.220009, 4.4e-05], [6.3e-05, -2.5e-05, 1.9849], [2.813353, 2.813518, 1.985481], [1.407139, 1.40753, 3.962656], [4.219454, 1.40715, 3.962473], [1.407519, 4.219834, 3.962691], [4.219834, 4.219455, 3.962507], [5.62691, 9e-06, 5.940263], [2.81362, 2.813466, 5.939682], [-0.0, 0.0, 0.0], [2.8135, 2.8135, 0.0], [-1.4e-05, -8e-06, 3.962582], [2.813486, 2.813492, 3.962582], [2.813475, 1.4e-05, 1.991652], [-3.8e-05, 2.813504, 1.991646], [2.813498, -2.9e-05, 5.933512], [1.1e-05, 2.813481, 5.933517]]}}], "superlattice": {"thicknesses_A": {"Ca₀.₅Pb₀.₅Sn₀.₇₅Ti₀.₂₅O₃": 21.9, "KTa₀.₂₅Sb₀.₇₅O₃": 25.8}, "atoms_held": [1, 3, 6, 8, 11, 14, 17, 20, 23, 26, 29, 31, 34, 36, 39, 42, 45, 48, 51, 53, 56, 59, 63, 66, 70, 73, 76, 79, 82, 85, 89, 92, 95, 98, 102, 105, 108, 111, 115, 118], "structure_before_relaxing_A": {"symbols": ["O", "O", "O", "O", "O", "O", "O", "O", "O", "O", "O", "O", "O", "O", "O", "O", "O", "O", "O", "O", "O", "O", "O", "O", "O", "O", "O", "O", "O", "O", "O", "O", "O", "Sn", "Sn", "Sn", "Sn", "Sn", "Sn", "Sn", "Sn", "Ti", "Ti", "Ti", "Ca", "Ca", "Ca", "Pb", "Pb", "Pb", "Ca", "Ca", "Pb", "Pb", "Pb", "O", "O", "O", "O", "O", "O", "O", "O", "O", "O", "O", "O", "O", "O", "O", "O", "O", "O", "O", "O", "O", "O", "O", "O", "O", "O", "O", "O", "O", "O", "O", "O", "O", "O", "O", "O", "O", "O", "O", "Ta", "Ta", "Ta", "Sb", "Sb", "Sb", "Sb", "Sb", "Sb", "Sb", "Sb", "Sb", "Sb", "K", "K", "K", "K", "K", "K", "K", "K", "K", "K", "K", "K", "K"], "cell": [[5.627, 0.0, 0.0], [0.0, 5.627, 0.0], [0.144254, 0.049082, 47.639173]], "positions": [[1.357298, 1.645452, 47.287592], [1.265532, 1.614237, 7.605653], [1.31802, 1.632104, 15.562887], [4.013498, 1.171348, 8.355103], [4.065986, 1.189215, 16.312337], [1.810245, 4.522601, 47.241303], [1.718479, 4.491386, 7.559364], [1.770967, 4.509253, 15.516598], [4.466444, 4.048497, 8.308814], [4.518932, 4.066364, 16.266048], [0.536703, 5.60925, 1.99211], [0.589191, 5.627117, 9.949344], [0.641679, 5.644984, 17.906578], [2.470629, 2.985164, 2.049521], [2.523117, 3.003031, 10.006755], [2.575605, 3.020898, 17.963989], [1.341607, 1.572673, 4.266529], [1.394095, 1.59054, 12.223763], [1.446583, 1.608407, 20.180997], [4.013323, 1.24839, 3.642733], [4.065811, 1.266257, 11.599967], [4.118299, 1.284124, 19.557201], [1.666165, 4.396477, 4.314501], [1.718653, 4.414344, 12.271735], [1.771141, 4.432211, 20.228969], [4.337881, 4.072194, 3.690705], [4.390369, 4.090061, 11.647939], [4.442857, 4.107928, 19.605173], [5.142785, 0.035617, 5.965124], [5.195273, 0.053484, 13.922358], [3.20886, 2.659703, 5.907713], [3.261348, 2.67757, 13.864947], [3.313836, 2.695437, 21.822181], [-0.0, -0.0, 0.0], [0.052488, 0.017867, 7.957234], [0.104976, 0.035734, 15.914468], [2.865988, 2.831367, 7.957234], [2.918476, 2.849234, 15.914468], [0.026244, 0.008934, 3.978617], [0.078732, 0.026801, 11.935851], [0.13122, 0.044668, 19.893085], [2.839744, 2.822434, 3.978617], [2.892232, 2.840301, 11.935851], [2.94472, 2.858168, 19.893085], [2.878955, 5.413725, 2.05512], [2.931443, 5.431592, 10.012354], [2.983931, 5.449459, 17.969588], [5.577559, 2.71488, 2.035288], [5.630047, 2.732747, 9.992522], [0.055535, 2.750614, 17.949756], [2.800533, 0.231142, 5.902114], [2.853021, 0.249009, 13.859348], [0.10193, 2.929987, 5.921946], [0.154418, 2.947854, 13.87918], [0.206906, 2.965721, 21.836414], [1.551377, 1.456121, 23.86364], [1.55135, 1.456105, 31.788803], [1.551323, 1.456089, 39.713966], [4.364343, 1.456173, 23.863756], [4.364316, 1.456157, 31.788919], [4.364289, 1.456141, 39.714082], [4.220008, 1.407043, 7.2e-05], [1.551326, 4.269087, 23.863612], [1.551299, 4.269071, 31.788775], [1.551272, 4.269055, 39.713938], [4.364293, 4.269139, 23.863728], [4.364266, 4.269123, 31.788891], [4.364239, 4.269107, 39.714054], [4.219958, 4.220009, 4.4e-05], [0.144398, 0.049105, 25.848584], [0.144371, 0.049089, 33.773747], [0.144344, 0.049073, 41.69891], [2.957688, 2.862648, 25.849165], [2.957661, 2.862632, 33.774328], [2.957634, 2.862616, 41.699491], [1.551474, 1.45666, 27.82634], [1.551447, 1.456644, 35.751503], [1.55142, 1.456628, 43.676666], [4.363789, 1.45628, 27.826157], [4.363762, 1.456264, 35.75132], [4.363735, 1.456248, 43.676483], [1.551854, 4.268964, 27.826375], [1.551827, 4.268948, 35.751538], [1.5518, 4.268932, 43.676701], [4.364169, 4.268585, 27.826191], [4.364142, 4.268569, 35.751354], [4.364115, 4.268553, 43.676517], [0.144272, 0.049155, 21.878784], [0.144245, 0.049139, 29.803947], [0.144218, 0.049123, 37.72911], [0.144191, 0.049107, 45.654273], [2.957955, 2.862596, 29.803366], [2.957928, 2.86258, 37.728529], [2.957901, 2.862564, 45.653692], [0.144335, 0.04913, 23.863684], [0.144308, 0.049114, 31.788847], [0.144281, 0.049098, 39.71401], [2.957835, 2.86263, 23.863684], [2.957808, 2.862614, 31.788847], [2.957781, 2.862598, 39.71401], [2.8135, 2.8135, -0.0], [0.144321, 0.049122, 27.826266], [0.144294, 0.049106, 35.751429], [0.144267, 0.04909, 43.676592], [2.957821, 2.862622, 27.826266], [2.957794, 2.862606, 35.751429], [2.957767, 2.86259, 43.676592], [2.95781, 0.049144, 25.855336], [2.957783, 0.049128, 33.780499], [2.957756, 0.049112, 41.705662], [0.144297, 2.862634, 25.85533], [0.14427, 2.862618, 33.780493], [0.144243, 2.862602, 41.705656], [2.95786, 0.049117, 21.872033], [2.957833, 0.049101, 29.797196], [2.957806, 0.049085, 37.722359], [2.957779, 0.049069, 45.647522], [0.144346, 2.862611, 29.797201], [0.144319, 2.862595, 37.722364], [0.144292, 2.862579, 45.647527]]}, "structure_after_relaxing_A": {"symbols": ["O", "O", "O", "O", "O", "O", "O", "O", "O", "O", "O", "O", "O", "O", "O", "O", "O", "O", "O", "O", "O", "O", "O", "O", "O", "O", "O", "O", "O", "O", "O", "O", "O", "Sn", "Sn", "Sn", "Sn", "Sn", "Sn", "Sn", "Sn", "Ti", "Ti", "Ti", "Ca", "Ca", "Ca", "Pb", "Pb", "Pb", "Ca", "Ca", "Pb", "Pb", "Pb", "O", "O", "O", "O", "O", "O", "O", "O", "O", "O", "O", "O", "O", "O", "O", "O", "O", "O", "O", "O", "O", "O", "O", "O", "O", "O", "O", "O", "O", "O", "O", "O", "O", "O", "O", "O", "O", "O", "O", "Ta", "Ta", "Ta", "Sb", "Sb", "Sb", "Sb", "Sb", "Sb", "Sb", "Sb", "Sb", "Sb", "K", "K", "K", "K", "K", "K", "K", "K", "K", "K", "K", "K", "K"], "cell": [[5.627, 0.0, 0.0], [0.0, 5.627, 0.0], [0.144254, 0.049082, 47.639173]], "positions": [[1.377655, 1.701031, 47.600754], [1.265532, 1.614237, 7.605653], [1.325102, 1.627073, 15.549765], [4.013498, 1.171348, 8.355103], [4.065643, 1.195904, 16.314835], [1.812175, 4.459847, 47.617661], [1.718479, 4.491386, 7.559364], [1.762254, 4.503516, 15.511955], [4.466444, 4.048497, 8.308814], [4.50142, 4.081193, 16.254044], [0.395228, 5.65407, 2.004061], [0.589191, 5.627117, 9.949344], [0.623221, 5.652126, 17.883438], [2.555005, 2.927978, 2.013007], [2.523117, 3.003031, 10.006755], [2.644337, 3.001301, 17.953225], [1.29781, 1.580342, 4.240586], [1.394095, 1.59054, 12.223763], [1.441738, 1.602044, 20.056418], [3.959509, 1.230651, 3.679525], [4.065811, 1.266257, 11.599967], [4.189686, 1.332786, 19.603209], [1.622694, 4.388477, 4.26316], [1.718653, 4.414344, 12.271735], [1.663261, 4.304654, 20.059091], [4.283321, 4.078737, 3.748034], [4.390369, 4.090061, 11.647939], [4.440677, 4.109604, 19.721228], [5.132841, 0.052064, 5.976692], [5.195273, 0.053484, 13.922358], [3.175523, 2.657916, 5.902785], [3.261348, 2.67757, 13.864947], [3.149552, 2.837439, 21.91371], [0.028111, -0.003363, -0.019634], [0.052488, 0.017867, 7.957234], [0.100229, 0.03908, 15.906848], [2.865988, 2.831367, 7.957234], [2.91772, 2.851834, 15.898968], [-0.01425, 0.008827, 3.993659], [0.078732, 0.026801, 11.935851], [0.137819, 0.036507, 19.874842], [2.879609, 2.816092, 4.003441], [2.892232, 2.840301, 11.935851], [2.844632, 2.84063, 19.848847], [2.806208, 5.429872, 2.022999], [2.931443, 5.431592, 10.012354], [2.972443, 5.472405, 17.983792], [5.66844, 2.708297, 2.000133], [5.630047, 2.732747, 9.992522], [0.014984, 2.762609, 17.971264], [2.785304, 0.21277, 5.87269], [2.853021, 0.249009, 13.859348], [0.124167, 2.918587, 5.913336], [0.154418, 2.947854, 13.87918], [0.065584, 2.921355, 21.765713], [1.547764, 1.457993, 23.831176], [1.55135, 1.456105, 31.788803], [1.554577, 1.459351, 39.700665], [4.378502, 1.460458, 23.9483], [4.364316, 1.456157, 31.788919], [4.36841, 1.459178, 39.719512], [3.998793, 1.243354, 0.324241], [1.540916, 4.253608, 23.815871], [1.551299, 4.269071, 31.788775], [1.554692, 4.272868, 39.699043], [4.374664, 4.262921, 23.936926], [4.364266, 4.269123, 31.788891], [4.368289, 4.273066, 39.717987], [4.345977, 4.053191, 0.266882], [0.186842, 0.043518, 25.876225], [0.144371, 0.049089, 33.773747], [0.182466, 0.052302, 41.695316], [2.910248, 2.864905, 25.855655], [2.957661, 2.862632, 33.774328], [2.925464, 2.872315, 41.689816], [1.553645, 1.456077, 27.853767], [1.551447, 1.456644, 35.751503], [1.56776, 1.469596, 43.70595], [4.363428, 1.45563, 27.816836], [4.363762, 1.456264, 35.75132], [4.377326, 1.473357, 43.603056], [1.554059, 4.267195, 27.857183], [1.551827, 4.268948, 35.751538], [1.56885, 4.275202, 43.714775], [4.363608, 4.267012, 27.820482], [4.364142, 4.268569, 35.751354], [4.369503, 4.277762, 43.613757], [0.021497, 0.038918, 21.940648], [0.13602, 0.04934, 29.808834], [0.144218, 0.049123, 37.72911], [0.043645, 0.062279, 45.613405], [2.970734, 2.860716, 29.808673], [2.957928, 2.86258, 37.728529], [3.102659, 2.848444, 45.667603], [0.131514, 0.056725, 23.892265], [0.144308, 0.049114, 31.788847], [0.152077, 0.052206, 39.711214], [2.961638, 2.861205, 23.870144], [2.957808, 2.862614, 31.788847], [2.961129, 2.866137, 39.711839], [2.805636, 2.811094, 0.012166], [0.14779, 0.047839, 27.841248], [0.144294, 0.049106, 35.751429], [0.149886, 0.060591, 43.669532], [2.956171, 2.861581, 27.835373], [2.957794, 2.862606, 35.751429], [2.977544, 2.871531, 43.667064], [2.955516, 0.046506, 25.87727], [2.957783, 0.049128, 33.780499], [2.962793, 0.055791, 41.695714], [0.147225, 2.863918, 25.882822], [0.14427, 2.862618, 33.780493], [0.154304, 2.870115, 41.694373], [2.951206, 0.0645, 21.858962], [2.959986, 0.048497, 29.804972], [2.957806, 0.049085, 37.722359], [2.969494, 0.076025, 45.616596], [0.144005, 2.861888, 29.805046], [0.144319, 2.862595, 37.722364], [0.164162, 2.899229, 45.604819]]}}, "run_times": ["r²SCAN relaxation of a strained layer in the DFT code, 4 runs (20 atoms): 58 to 96 s each on 16 vCPUs (Intel Xeon).", "r²SCAN bands and permittivity of a strained layer in the DFT code, 2 runs (20 atoms): 178 to 180 s each on 16 vCPUs (Intel Xeon).", "r²SCAN, HSE06, dielectric-dependent hybrid and spin–orbit levels of a strained layer in the DFT code, 2 runs (20 atoms): 231 to 250 s each on 16 vCPUs (Intel Xeon).", "r²SCAN relaxation of the superlattice (120 atoms): 327 s on 16 vCPUs (Intel Xeon)."]}